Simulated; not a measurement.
{"formula": "Ca2LaRh", "space_group": "Pnma", "property": "relaxed structure and formation energy", "method": {"name": "r²SCAN", "program": "dft", "known_error": "On alloys and other crystals with few anions or none in our tests, it missed measured formation enthalpies by 0.05 eV per atom and volumes by 1.5% on average. Its competing phases and elements may have used any of our builds. Put on one zero, their energies agreed within 0.13 meV per atom in nine of ten, but about one magnetic run in fifty ended in another state."}, "notes": ["A learned potential took the relaxation's first steps, and DFT finished it. No distortion of lower symmetry was looked for, except any that an order of spins or orbitals brings, so the crystal may be unstable against one.", "The hull is built from a list of measured and predicted phases of these elements, in the same method. Most of those were relaxed by a learned potential and then loosely by DFT, which in a few left the potential's cell as it was.", "In our tests the cohesive energies of 22 transition metals missed by 0.4 eV per atom on average, and a compound carries its elements' errors in proportion.", "The states at the Fermi level are averaged over about 0.1 eV.", "The formation energy is relative to fcc Ca, double hcp La and fcc Rh."], "structure": {"cell": {"a": 7.493, "b": 10.015, "c": 6.693}, "sites": [["Ca", "8d", 0.1685, 0.0711, 0.1718], ["La", "4c", 0.059, 0.25, 0.6535], ["Rh", "4c", 0.3671, 0.25, 0.494]], "relaxed_in": "r²SCAN", "before_relaxation": {"source": "a calculated one from the Alexandria database", "space_group": "Pnma", "cell": {"a": 7.529, "b": 9.946, "c": 6.644}, "sites": [["Ca", "8d", 0.1718, 0.0693, 0.1673], ["La", "4c", 0.0516, 0.25, 0.6508], ["Rh", "4c", 0.3699, 0.25, 0.4865]]}}, "values": {"formation_energy_eV_per_atom": -0.403, "energy_above_hull_meV_per_atom": 7, "cohesive_energy_eV_per_atom": 3.79, "band_gap_eV": 0.0, "states_at_fermi_level_per_eV_per_atom": 0.55, "unenhanced_sommerfeld_coefficient_mJ_per_K2_per_mol_of_atoms": 1.3, "density_g_per_cm3": 4.26, "volume_Å3_per_atom": 31.39, "magnetic_order": "none", "dimensions_of_bonding": 3, "is_polar": false, "nearest_neighbours_Å": {"La–Rh": 2.54, "Ca–Rh": 3.09}, "neighbours": {"Ca": "3 Rh (1 at 3.09, 1 at 3.17 and 1 at 3.44 Å), 6 Ca at 3.58 to 3.89 Å and 5 La at 3.78 to 4.06 Å", "La": "2 Rh at 2.54 and 2.76 Å (146° apart), 10 Ca at 3.78 to 4.06 Å and 2 La at 3.96 Å", "Rh": "2 La at 2.54 and 2.76 Å (97° apart) and 6 Ca (2 at 3.09, 2 at 3.17 and 2 at 3.44 Å)"}, "lowest_mixture_of_other_formulas": [{"formula": "LaRh", "space_group": "P6_3/mmc", "share_of_atoms": 0.5, "formation_energy_eV_per_atom": -0.812, "structure_is_from": "Alexandria"}, {"formula": "Ca", "share_of_atoms": 0.5}], "energy_above_that_mixture_meV_per_atom": 3}, "notes_on_the_results": {"notes": ["The crystal lies 7 meV per atom above another structure of this formula, one from Alexandria in space group Cmcm. That structure has a formation energy of −0.410 eV per atom and 31.8 Å³ per atom, and is listed with 8 atoms in its primitive cell. On its own mesh of k-points, that structure's gap is zero in r²SCAN.", "No lower state came from starting with parallel spins."]}, "run_times": {"relaxation_and_ground_state": ["The learned potential PET-MAD, first guess at the structure, which DFT may not use (16 atoms): 14 s on 4 vCPUs (AMD EPYC).", "r²SCAN single point, 2 runs (16 atoms): 20 s (72 k-points, light settings) and 67 s (24 k-points, spin-polarised) on 4 vCPUs (AMD EPYC).", "r²SCAN single point, 3 runs (16 atoms): from 16 s (180 k-points) to 18 s (72 k-points, spin-polarised, light settings) on 16 vCPUs (AMD EPYC), summing to 51 s.", "r²SCAN relaxation (16 atoms, 80 k-points, 6 steps): 23 s on 16 vCPUs (AMD EPYC).", "r²SCAN single point with band energies (16 atoms, 96 k-points, bands at 114 k-points): 27 s on 16 vCPUs (AMD EPYC).", "Together these used 34 vCPU-minutes."]}}